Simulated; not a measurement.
{"formula": "Li6PbI8", "space_group": "Fm-3m", "property": "spin–orbit splittings at the band edges", "method": {"name": "r²SCAN with spin–orbit coupling", "program": "dft", "known_error": "In our tests on 11 semiconductors with no atom heavier than tellurium, r²SCAN's split-off energies were typically 5% under the measured ones (in Carrier and Wei, arXiv:cond-mat/0403409), while its gaps are usually too narrow, and its spin splittings have had only one test against measurement (Sakano et al., arXiv:1205.3005)."}, "notes": ["The bands, and so the gap, were made self-consistent with spin–orbit coupling, with no atom moved.", "The crystal has an inversion, which with time reversal keeps every level twofold, so no band's spins are split.", "The remaining notes are on the crystal's structure and ground state.", "Without spin–orbit coupling, the gap in r²SCAN+rVV10 of a halide of Tl or Pb is typically about 10% too narrow.", "With spin–orbit coupling a gap in r²SCAN+rVV10 is usually too narrow, so it needn't be nearer the real one than the gap without."], "structure": {"cell": {"a": 12.132}, "sites": [["Li", "24d", 0, 0.25, 0.25], ["Pb", "4a", 0, 0, 0], ["I", "8c", 0.25, 0.25, 0.25], ["I", "24e", 0.2608, 0, 0]], "relaxed_in": "r²SCAN+rVV10", "starting_structure": "a calculated one from the Alexandria database"}, "values": {"r²SCAN_gap_without_the_coupling_eV": 3.34, "r²SCAN_gap_with_the_coupling_eV": 2.75, "valence_top_at": "W", "conduction_bottom_at": "Γ", "valence_spin_splitting_meV": 0, "valence_spin_splitting_coefficient_α_eV_Å": 0, "conduction_spin_splitting_meV": 0, "conduction_spin_splitting_coefficient_α_eV_Å": 0}, "ground_state": {"method": "r²SCAN+rVV10", "program": "dft", "energy_above_hull_meV_per_atom": 15, "magnetic_order": "none"}, "notes_on_the_results": {"notes": ["Without the coupling, the conduction edge at L has three levels within 1.14 eV. With it, the second pair of levels there lies 1.37 eV higher than the first, and the third 1.83 eV higher. The closest fit to one threefold level has a split-off energy of 1.19 eV. That doesn't count as a value, since levels so far apart may be unrelated, and fit by chance.", "Without the coupling, the valence edge isn't a threefold level that lies clear of the other bands, so it gets no split-off energy."]}, "run_times": {"this_property": ["r²SCAN single point, 2 runs (15 atoms): 8 s (3×3×3 k-mesh) and 16 s (5×5×5 k-mesh) on 4 vCPUs (Intel Xeon).", "r²SCAN single point with band energies, 3 runs (15 atoms, 3×3×3 k-mesh): from 14 s (bands at 7 k-points) to 29 s (bands at 21 k-points) on 4 vCPUs (Intel Xeon), summing to 65 s.", "r²SCAN+SOC single point with band energies (15 atoms, 3×3×3 k-mesh, with a search for the band edges over many further k-points): 17 s on 16 vCPUs (Intel Xeon).", "Together these used 10 vCPU-minutes."]}}